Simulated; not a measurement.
{"formula": "LiCdPaS4", "space_group": "Imma", "property": "refractive index and optical absorption", "method": {"name": "r²SCAN by independent particles, moved to HSE06's gap, without excitons, local fields, phonons or spin–orbit coupling", "program": "dft", "known_error": "In our tests on 54 crystals with direct gaps over 1.2 eV, it missed the refractive index measured below the gap by 3% on average, while Abbe numbers were about a quarter too high, and absorption near the edge was often only half the measured."}, "notes": ["If p, d or f levels of Pa form a band edge, spin–orbit coupling mixes them, which can brighten a weak or forbidden transition, though not one that parity forbids. r²SCAN misplaces the f levels of Pa, so the transitions from or to them are unreliable.", "The onsets share the error of HSE06's gap. In our three tests on gaps that end in an empty f level, HSE06 without spin–orbit coupling lay 0 to 1.1 eV above the measured optical gap.", "Coordinates of k are in the reciprocal axes of the conventional cell.", "The remaining notes are on the crystal's structure and ground state.", "Few compounds of Pa have been made, so a missing competing phase is likelier than usual.", "The gap in r²SCAN is typically 20 to 30% too narrow, by our tests.", "With spin–orbit coupling a gap in r²SCAN is usually too narrow, so it needn't be nearer the real one than the gap without."], "caution": "Some of these results are doubtful; see the notes after them.", "structure": {"cell": {"a": 7.678, "b": 8.134, "c": 10.714}, "sites": [["Li", "4e", 0, 0.25, 0.6498], ["Cd", "4c", 0.25, 0.25, 0.25], ["Pa", "4a", 0, 0, 0], ["S", "8h", 0, 0.0217, 0.243], ["S", "8i", 0.2278, 0.25, 0.9866]], "relaxed_in": "r²SCAN", "starting_structure": "a calculated one from the Alexandria database"}, "values": {"refractive_index_at_long_wavelengths": 2.39, "electronic_permittivity": 5.72, "refractive_index_at_589_nm": 2.58, "refractive_index_at_589_nm_by_polarisation": {"along a": 2.43, "along b": 2.66, "along c": 2.63}, "birefringence_at_long_wavelengths": 0.173, "birefringence_at_589_nm": 0.234, "abbe_number": null, "onset_of_direct_absorption_at_1_per_μm_eV": 2.72, "onset_above_band_gap_eV": 0.3, "onset_of_direct_absorption_at_10_per_μm_eV": 2.87, "direct_absorption_at_589_nm_per_μm": 0, "efficiency_of_an_ideal_solar_cell_0.5_μm_thick_by_direct_absorption_percent": 7.9}, "ground_state": {"method": "r²SCAN", "program": "dft", "energy_above_hull_meV_per_atom": 31, "magnetic_order": "none"}, "notes_on_the_results": {"notes": ["Every transition is moved up by 0.89 eV, which makes the least direct gap 2.47 eV, as in HSE06. The band gap in HSE06 is 2.42 eV, and without phonons nothing is absorbed between the two.", "The transition across r²SCAN's least direct gap, at the zone-boundary point k = (0, 0, 1), is forbidden or nearly so: its Kane energy 2|p|²/m is under 0.01 eV. The first transition at that point whose mean Kane energy is 1 eV or more lies 2.59 eV higher.", "The polarisations' onsets lie close together: their spread, from where one reaches 1 per μm to where all do, is 0.03 eV.", "Up to 9 eV, the mean ε₂, smoothed by 0.1 eV, has peaks of 4.3 at 3.9 eV, 7.4 at 5.7 eV and 6.8 at 7.9 eV.", "The mean index rises by 0.2210 from 656 to 486 nm, for an Abbe number of 7.1, which doesn't count, since the crystal absorbs at or near those wavelengths.", "Sunlight (AM1.5G) offers 7.2 mA/cm² above the band gap of 2.42 eV, of which a film 500 nm thick on a mirror, with no reflection at its front, absorbs 4.1. With only the radiative loss of a perfect absorber with that gap, a film's efficiency would be 7.9%.", "Spin–orbit coupling, which is left out, narrows the least direct gap by 0.19 eV, and may move the onsets by as much."]}, "run_times": {"this_property": ["HSE06 single point with band energies (14 atoms, 3×3×3 k-mesh, bands at 8 k-points): 1.7 min on 16 vCPUs (Intel Xeon).", "r²SCAN single point with independent-particle optics (14 atoms, 72 k-points, 36-point k-mesh for the optics, 146 bands, k·p interpolation between the k-points): 91 s on 4 vCPUs (Intel Xeon).", "r²SCAN single point with independent-particle optics (14 atoms, 72 k-points, 1 k-point for the optics, 49 empty bands): 32 s on 4 vCPUs (Intel Xeon).", "Together these used 36 vCPU-minutes."]}}